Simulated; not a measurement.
{"formula": "ScAlCO", "space_group": "R-3m", "property": "infrared spectrum", "method": {"name": "r²SCAN, from the harmonic vibrations at Γ and the Born charges", "program": "dft", "known_error": "In our tests of r²SCAN on 200 measured infrared and Raman lines of 41 crystals, half of the frequencies were within 1.6% and nine in ten within 7%, soft ones worst, but no intensity was compared with a measurement."}, "notes": ["By symmetry, the optical modes are 3A1g + 3Eg, seen in Raman spectra alone; and 4A2u + 4Eu, seen in infrared spectra alone.", "Only a few kinds of bond are examined in naming a mode's motion, so it may also stretch others.", "The lines are at their harmonic, transverse frequencies. Stability away from Γ wasn't calculated. Intensities are areas, averaged over directions and for a mole of the formula as it's written. A relative one has the largest as 100, and is null where symmetry forbids the line. Brackets give the direction of the field that is absorbed. Only the main shares of the kinetic energy are given.", "The remaining notes are on the crystal's structure and ground state.", "A real form can lie above another if it is made at high pressure or temperature. DFT can also misrank two forms, as r²SCAN puts rutile above anatase, and hcp Co above bcc."], "values": {"infrared_active_lines": 8, "strongest_line_cm-1": 608, "its_intensity_km_per_mol": 3102, "total_intensity_km_per_mol": 6506, "highest_polar_longitudinal_frequency_cm-1": 785, "lines": [{"frequency_cm-1": 136, "symmetry": "Eu (⊥ c)", "relative_intensity": 0, "raman_active": false, "kinetic_energy": "Sc 75%"}, {"frequency_cm-1": 210, "symmetry": "Eg", "relative_intensity": null, "raman_active": true, "kinetic_energy": "Al 76%, C 22%"}, {"frequency_cm-1": 240, "symmetry": "Eu (⊥ c)", "relative_intensity": 19, "raman_active": false, "kinetic_energy": "Sc 54%, Al 35%"}, {"frequency_cm-1": 247, "symmetry": "A2u (∥ c)", "relative_intensity": 8, "raman_active": false, "kinetic_energy": "Sc 80%, C 17%"}, {"frequency_cm-1": 337, "symmetry": "A1g", "relative_intensity": null, "raman_active": true, "kinetic_energy": "Al 65%, C 19%, O 16%"}, {"frequency_cm-1": 346, "symmetry": "Eu (⊥ c)", "relative_intensity": 28, "raman_active": false, "kinetic_energy": "O 71%, Sc 25%"}, {"frequency_cm-1": 383, "symmetry": "A2u (∥ c)", "relative_intensity": 28, "raman_active": false, "kinetic_energy": "Sc 55%, O 29%"}, {"frequency_cm-1": 417, "symmetry": "Eg", "relative_intensity": null, "raman_active": true, "kinetic_energy": "O 98%"}, {"frequency_cm-1": 574, "symmetry": "A2u (∥ c)", "relative_intensity": 22, "raman_active": false, "kinetic_energy": "Al 67%, C 20%", "motion": "stretches Al–O"}, {"frequency_cm-1": 608, "symmetry": "Eu (⊥ c)", "relative_intensity": 100, "raman_active": false, "kinetic_energy": "C 72%, Al 27%"}, {"frequency_cm-1": 637, "symmetry": "A1g", "relative_intensity": null, "raman_active": true, "kinetic_energy": "C 71%, O 23%"}, {"frequency_cm-1": 638, "symmetry": "Eg", "relative_intensity": null, "raman_active": true, "kinetic_energy": "C 78%, Al 22%"}, {"frequency_cm-1": 662, "symmetry": "A2u (∥ c)", "relative_intensity": 4, "raman_active": false, "kinetic_energy": "O 48%, C 37%"}, {"frequency_cm-1": 759, "symmetry": "A1g", "relative_intensity": null, "raman_active": true, "kinetic_energy": "O 61%, Al 30%", "motion": "stretches Al–O"}]}, "structure": {"cell": {"a": 3.27, "c": 30.08}, "sites": [["Sc", "3a", 0, 0, 0], ["Sc", "3b", 0, 0, 0.5], ["Al", "6c", 0, 0, 0.2391], ["C", "6c", 0, 0, 0.1181], ["O", "6c", 0, 0, 0.3002]], "relaxed_in": "r²SCAN", "starting_structure": "a measured one from the Crystallography Open Database"}, "ground_state": {"method": "r²SCAN", "program": "dft", "energy_above_hull_meV_per_atom": 15, "magnetic_order": "none"}, "notes_on_the_results": {"notes": ["The Born charges, as means over directions and each element's atoms, are 4.00 for Sc, 2.43 for Al, −3.53 for C and −2.89 for O. A line's dipole needn't follow from the mean Born charges, since their principal values run from 2.18 to 5.31 for Sc, from −4.07 to −2.47 for C and from −3.77 to −2.45 for O.", "The remaining notes are on the crystal's structure and ground state.", "The crystal lies 15 meV per atom above another structure of this formula, one from the Materials Project in space group P6_3mc.", "At its size, the gap in r²SCAN is typically 20 to 40% too narrow, by our tests, and can be under half the real one."]}, "run_times": {"this_property": ["r²SCAN DFPT Γ-point phonons, permittivity and Born charges with their ground state (8 atoms, 256 k-points, 968-point k-mesh for the density and further k-points of its own for the field's response): 26 s on 16 vCPUs (AMD EPYC)."]}}